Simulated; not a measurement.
{"material": "amorphous SiO₂/largely crystalline HfO₂ with an oxide layer of 75% Sc and 25% Y", "family": "dipole layers between amorphous silica and largely crystalline hafnia", "design": {"dopant": "Y", "codopant": "Sc", "share": 75}, "added_cations_1e14_per_cm2": {"Sc": 5.44, "Y": 1.81}, "method": "Learned potentials made this structure. NEP89 quenched the two films, and PET-MAD relaxed them, and then, with every mass set to 25 u, melted the middle of the stack at 5000 K, held it at 3200 K for 4.5 ps, cooled it to 1400 K in 9 ps and then to 100 K, and relaxed it. r²SCAN at 500 eV (PAW, Γ point, dipole correction) then relaxed it for up to 12 steps, towards 0.12 eV/Å. Atoms tagged 0 stayed where the potentials put them, and those tagged 2 moved as one body. The undoped stacks' and crystalline oxides' values were calculated beforehand in the DFT code, with the same PAW files. A threshold shift is the vacuum step of a blank, which is the same stack with a layer of HfO₂, less this stack's.", "check_against_measurements": "This method missed its check: for six elements, differences between mean shifts were 0.32 V off, where 0.25 was allowed and predicting no change gives 0.44. That supports a large change's direction, and not its size. The other quantities are unchecked. Measured with Sc alone, in other stacks: −0.05 V for a whole film of its oxide, with fixed charge taken out (Adachi et al., ECS Transactions 11(4), 157, 2007). Measured with Y alone, in other stacks: −0.14 V for 0.1 nm of its oxide, and −0.22 V for 0.7 nm (Zheng et al., IEEE Transactions on Electron Devices, 2022).", "limits": "There is no silicon channel, gate metal or fixed charge, and the layer was put at the interface by hand. The potentials have no explicit long-range electrostatics. PET-MAD's energies favour large dipoles more than r²SCAN's do, so it probably exaggerates differences between layers. The slab's free faces can set its gap. The melt's height is fixed by an assumed volume for each oxide, which the added thickness mostly repeats.", "note": "This is one small glass. Its step scatters from glass to glass by 0.6 to 1.2 V, depending on the layer, so only the mean of many is a prediction. A state's shares are as the DFT code divides it among the atoms, and another division would give other shares.", "zero_of_the_shifts": "The blank only adds HfO₂ to HfO₂, which should shift nothing, yet its vacuum step lies 0.26 ± 0.05 V from that of the stack with no layer, for an unknown cause. So the zero of these shifts is unsure by about that much, and those from the blank were mostly more negative than the measured ones. This layer's mean shift is negative from the blank and positive from the stack with no layer, so the calculation doesn't show which way it moves a threshold.", "threshold_shift_of_all_cells_V": {"mean": -0.136, "standard_error": 0.066, "cells": 128, "mean_from_the_stack_with_no_layer": 0.129}, "r2SCAN": {"vacuum_step_hafnia_less_silica_eV": -1.011, "slab_gap_eV": 4.246, "highest_filled_state_shares": {"O": 0.95, "Si": 0.0, "Hf": 0.02, "Sc": 0.02, "Y": 0.01}, "lowest_empty_state_shares": {"O": 0.4, "Si": 0.01, "Hf": 0.45, "Sc": 0.13, "Y": 0.01}, "threshold_shift_V": -0.607, "largest_force_left_eV_per_angstrom": 0.093, "dopants": {"Sc": {"effective_coordination_number": 5.45, "oxygen_bond_angstrom": 2.114, "share_of_its_oxygens_on_Si": 0.43, "share_of_its_oxygens_on_Hf": 0.64}, "Y": {"effective_coordination_number": 5.09, "oxygen_bond_angstrom": 2.256, "share_of_its_oxygens_on_Si": 0.58, "share_of_its_oxygens_on_Hf": 0.33}}, "Si_O_Si_bridges": 41, "oxygens_on_one_Si": 14, "O_O_bonds": 0}, "structure_from_the_learned_potentials": {"cell_angstrom": [10.5, 10.5, 29.0], "elements": "O O O O Si O Si O O O O O Si O O Si Si Si O Si Si O O O Si O Si O O Si O O O Si O O O O O Si Si O O Si O O O O O Si Si O O O O O O Si Si O Si O O O Si Si O O Si O O Si O O Hf Hf O O O O O O O O O Hf Hf O Hf O Hf Hf Hf Hf O O Hf O Hf O O O O O O O O Hf Hf O Hf Hf Hf O O O Hf O O O O O O Hf O Hf O O O O O O Hf Hf O O O Hf O O O O Hf Hf O O O O O O Sc Sc O O Y Y Sc Sc O O O Sc Sc O", "tags": "10110000110111101011100100001110110111110001000101110100000011100101001011211212112221121211122221221211121222221122222121121111121221211112221211111111111111111111", "positions_angstrom": [[4.764, 6.425, 10.72], [8.443, 6.073, 7.892], [8.818, 5.14, 12.928], [6.675, 1.391, 13.902], [9.724, 2.888, 8.373], [2.887, 0.908, 8.078], [4.263, 3.494, 7.046], [10.034, 6.24, 5.882], [0.739, 8.934, 10.25], [1.342, 0.318, 14.051], [4.219, 4.968, 6.379], [10.082, 6.558, 10.241], [3.639, 1.749, 9.252], [2.311, 6.953, 10.452], [2.32, 3.713, 13.769], [7.697, 0.242, 5.903], [2.445, 0.038, 15.269], [8.454, 5.959, 6.259], [8.265, 1.364, 11.875], [3.218, 4.996, 14.308], [5.337, 10.217, 10.319], [3.634, 6.554, 8.24], [2.22, 6.694, 6.076], [0.215, 0.639, 11.597], [1.938, 1.7, 6.991], [7.77, 4.581, 5.669], [6.352, 8.117, 6.163], [4.83, 7.526, 6.018], [7.904, 5.124, 10.367], [6.753, 1.734, 12.345], [10.485, 3.09, 11.996], [3.028, 2.708, 6.29], [8.919, 8.806, 9.024], [9.084, 5.611, 9.346], [8.655, 2.882, 7.186], [9.366, 1.98, 9.67], [5.649, 0.65, 11.681], [3.689, 4.569, 15.811], [5.014, 0.885, 9.274], [9.679, 1.861, 11.263], [7.491, 9.409, 8.546], [9.236, 10.458, 5.459], [0.541, 7.594, 7.977], [4.61, 8.724, 14.36], [6.641, 9.567, 5.431], [3.904, 3.24, 8.638], [10.012, 4.357, 9.008], [6.794, 9.649, 9.966], [6.643, 8.289, 7.745], [3.765, 7.29, 9.763], [7.566, 4.829, 11.937], [6.648, 6.141, 12.446], [7.672, 0.173, 7.537], [3.706, 10.063, 14.296], [0.144, 10.117, 7.744], [0.609, 8.67, 5.576], [5.844, 3.1, 6.875], [0.024, 8.908, 8.825], [0.727, 7.261, 6.376], [7.322, 1.73, 5.351], [0.821, 7.398, 10.875], [2.097, 6.172, 14.383], [6.735, 3.398, 12.058], [1.306, 0.767, 5.819], [0.179, 10.134, 6.114], [5.045, 6.461, 12.315], [0.671, 2.4, 7.792], [10.028, 6.313, 15.071], [3.73, 6.478, 6.643], [7.495, 7.1, 5.617], [2.954, 1.831, 10.687], [7.357, 3.101, 6.257], [0.344, 7.392, 17.651], [2.004, 9.326, 16.247], [7.344, 6.986, 23.221], [1.08, 3.675, 19.557], [4.187, 7.811, 15.628], [8.492, 1.736, 23.649], [7.294, 5.14, 19.251], [8.818, 3.487, 21.836], [4.83, 1.925, 19.889], [9.879, 10.45, 18.037], [3.242, 5.232, 23.646], [0.844, 3.483, 21.643], [0.805, 8.735, 23.602], [0.735, 10.402, 19.543], [9.113, 1.969, 17.711], [8.493, 8.734, 23.649], [6.346, 3.391, 19.595], [6.093, 3.488, 21.636], [3.593, 9.091, 18.573], [4.105, 1.639, 18.061], [1.187, 6.96, 19.495], [7.344, 3.486, 23.222], [3.248, 8.74, 23.645], [6.052, 8.737, 23.59], [4.684, 8.738, 22.116], [4.848, 5.217, 19.968], [9.936, 8.736, 22.127], [3.247, 1.736, 23.645], [7.183, 8.319, 18.59], [3.563, 3.486, 21.828], [7.706, 2.12, 19.037], [6.152, 9.119, 14.709], [2.025, 8.779, 19.832], [3.568, 6.987, 21.836], [8.454, 3.847, 16.873], [4.683, 1.738, 22.115], [7.347, 10.485, 23.222], [0.803, 1.738, 23.604], [9.935, 1.737, 22.128], [2.097, 3.485, 23.226], [7.76, 10.458, 14.807], [0.184, 3.839, 15.274], [8.816, 6.989, 21.831], [6.047, 5.237, 23.593], [2.097, 6.986, 23.227], [6.094, 6.985, 21.634], [0.846, 6.989, 21.642], [10.337, 5.247, 19.827], [3.567, 10.489, 21.829], [2.963, 7.2, 18.042], [2.775, 1.444, 16.061], [2.102, 10.486, 23.227], [1.619, 5.289, 17.094], [6.251, 6.853, 19.586], [2.764, 3.237, 18.242], [0.038, 1.806, 19.95], [2.569, 0.477, 18.788], [0.8, 5.24, 23.594], [5.346, 3.577, 17.8], [8.49, 5.239, 23.645], [4.681, 5.236, 22.118], [3.715, 5.155, 18.149], [6.051, 1.739, 23.589], [4.812, 8.445, 19.946], [2.359, 5.297, 19.717], [10.03, 5.214, 16.819], [10.017, 8.618, 19.914], [8.82, 10.486, 21.836], [0.846, 10.485, 21.646], [6.095, 10.485, 21.636], [9.071, 8.441, 17.934], [9.931, 5.239, 22.121], [8.903, 9.351, 13.577], [8.153, 8.86, 16.153], [4.681, 7.92, 12.933], [4.273, 8.894, 10.041], [8.604, 1.183, 16.002], [4.332, 5.306, 13.177], [0.278, 4.922, 13.705], [1.893, 3.354, 16.216], [5.413, 6.446, 17.752], [4.828, 10.326, 17.542], [1.866, 1.981, 12.462], [8.259, 7.106, 14.13], [6.228, 7.974, 16.545], [2.032, 7.262, 16.181], [0.549, 7.627, 12.44], [8.533, 6.449, 17.399], [0.246, 3.212, 17.747], [6.968, 5.099, 17.048], [0.187, 9.598, 12.839], [6.774, 6.384, 15.453]]}, "structure_after_r2SCAN": {"cell_angstrom": [10.5, 10.5, 29.0], "elements": "O O O O Si O Si O O O O O Si O O Si Si Si O Si Si O O O Si O Si O O Si O O O Si O O O O O Si Si O O Si O O O O O Si Si O O O O O O Si Si O Si O O O Si Si O O Si O O Si O O Hf Hf O O O O O O O O O Hf Hf O Hf O Hf Hf Hf Hf O O Hf O Hf O O O O O O O O Hf Hf O Hf Hf Hf O O O Hf O O O O O O Hf O Hf O O O O O O Hf Hf O O O Hf O O O O Hf Hf O O O O O O Sc Sc O O Y Y Sc Sc O O O Sc Sc O", "tags": "10110000110111101011100100001110110111110001000101110100000011100101001011211212112221121211122221221211121222221122222121121111121221211112221211111111111111111111", "positions_angstrom": [[4.627, 6.127, 10.634], [8.443, 6.073, 7.892], [8.595, 4.779, 12.826], [6.478, 1.174, 13.821], [9.724, 2.888, 8.373], [2.887, 0.908, 8.078], [4.263, 3.494, 7.046], [10.034, 6.24, 5.882], [0.741, 8.836, 10.243], [0.732, -0.073, 13.912], [4.219, 4.968, 6.379], [9.965, 6.526, 10.247], [3.653, 1.732, 9.245], [2.232, 6.82, 10.437], [2.113, 3.058, 13.743], [7.697, 0.242, 5.903], [1.82, -0.579, 15.046], [8.454, 5.959, 6.259], [8.113, 1.15, 11.802], [2.98, 4.418, 14.129], [5.255, 10.072, 10.27], [3.634, 6.554, 8.24], [2.22, 6.694, 6.076], [-0.008, 0.411, 11.369], [1.938, 1.7, 6.991], [7.77, 4.581, 5.669], [6.352, 8.117, 6.163], [4.83, 7.526, 6.018], [7.796, 4.983, 10.274], [6.587, 1.519, 12.27], [10.387, 2.822, 11.954], [3.028, 2.708, 6.29], [8.921, 8.835, 9.047], [9.014, 5.558, 9.344], [8.655, 2.882, 7.186], [9.225, 1.97, 9.607], [5.471, 0.422, 11.669], [3.428, 4.074, 15.644], [4.982, 0.793, 9.255], [9.509, 1.685, 11.174], [7.491, 9.409, 8.546], [9.236, 10.458, 5.459], [0.541, 7.594, 7.977], [4.053, 8.244, 14.229], [6.641, 9.567, 5.431], [3.904, 3.24, 8.638], [10.012, 4.357, 9.008], [6.75, 9.588, 9.948], [6.643, 8.289, 7.745], [3.702, 7.15, 9.781], [7.365, 4.575, 11.802], [6.409, 5.798, 12.376], [7.672, 0.173, 7.537], [3.028, 9.473, 13.992], [0.144, 10.117, 7.744], [0.609, 8.67, 5.576], [5.844, 3.1, 6.875], [0.024, 8.908, 8.825], [0.727, 7.261, 6.376], [7.322, 1.73, 5.351], [0.763, 7.297, 10.87], [1.802, 5.532, 14.065], [6.545, 3.143, 11.865], [1.306, 0.767, 5.819], [0.179, 10.134, 6.114], [4.794, 6.009, 12.244], [0.671, 2.4, 7.792], [9.924, 5.803, 14.962], [3.73, 6.478, 6.643], [7.495, 7.1, 5.617], [2.927, 1.756, 10.659], [7.357, 3.101, 6.257], [-0.189, 6.617, 17.43], [1.348, 8.668, 15.944], [6.808, 6.219, 22.898], [0.648, 2.928, 19.248], [3.657, 7.318, 15.487], [7.956, 0.97, 23.326], [6.827, 4.445, 18.888], [8.282, 2.721, 21.513], [4.327, 1.203, 19.595], [9.403, 9.696, 17.761], [2.706, 4.466, 23.323], [0.308, 2.717, 21.32], [0.269, 7.969, 23.278], [0.265, 9.655, 19.241], [8.659, 1.266, 17.561], [7.958, 7.968, 23.326], [5.85, 2.697, 19.272], [5.557, 2.722, 21.313], [3.087, 8.349, 18.246], [3.64, 0.91, 17.769], [0.717, 6.221, 19.214], [6.809, 2.72, 22.899], [2.712, 7.973, 23.322], [5.516, 7.971, 23.267], [4.148, 7.972, 21.792], [4.372, 4.464, 19.65], [9.4, 7.97, 21.804], [2.711, 0.97, 23.322], [6.737, 7.567, 18.328], [3.028, 2.72, 21.505], [7.22, 1.386, 18.842], [5.516, 8.819, 14.642], [1.54, 8.044, 19.546], [3.032, 6.22, 21.513], [7.983, 3.152, 16.678], [4.148, 0.972, 21.792], [6.811, 9.718, 22.899], [0.267, 0.971, 23.28], [9.399, 0.971, 21.805], [1.561, 2.718, 22.903], [7.218, 9.936, 14.595], [-0.266, 3.227, 15.012], [8.281, 6.223, 21.508], [5.511, 4.47, 23.27], [1.561, 6.22, 22.903], [5.558, 6.218, 21.311], [0.31, 6.222, 21.319], [9.848, 4.472, 19.39], [3.031, 9.722, 21.506], [2.41, 6.483, 17.728], [2.316, 0.755, 15.864], [1.566, 9.719, 22.904], [1.196, 4.562, 16.781], [5.759, 6.106, 19.284], [2.315, 2.534, 17.944], [-0.482, 1.063, 19.598], [2.084, -0.253, 18.492], [0.264, 4.474, 23.271], [4.893, 2.817, 17.48], [7.954, 4.472, 23.322], [4.145, 4.469, 21.794], [3.234, 4.478, 17.82], [5.515, 0.972, 23.266], [4.294, 7.684, 19.615], [1.871, 4.568, 19.43], [9.582, 4.475, 16.636], [9.515, 7.873, 19.621], [8.284, 9.72, 21.513], [0.31, 9.719, 21.323], [5.559, 9.719, 21.313], [8.587, 7.75, 17.66], [9.395, 4.473, 21.798], [8.375, 8.856, 13.366], [7.646, 8.23, 15.878], [4.272, 7.409, 12.851], [4.234, 8.739, 10.058], [8.122, 0.474, 15.885], [4.082, 4.748, 12.976], [0.02, 4.368, 13.504], [1.442, 2.676, 15.924], [4.93, 5.766, 17.451], [4.375, 9.588, 17.294], [1.718, 1.464, 12.334], [8.014, 6.602, 14.243], [5.688, 7.385, 16.315], [1.359, 6.568, 15.849], [0.441, 7.546, 12.417], [8.024, 5.776, 16.853], [-0.178, 2.476, 17.44], [6.447, 4.422, 16.644], [-0.382, 9.346, 12.608], [6.197, 5.856, 15.128]]}, "run_times": ["melt and quench of 2 cells with the learned potential PET-MAD, 64 runs (164 atoms): 3,015 to 5,520 s each on 4 vCPUs (AMD EPYC, Intel Xeon).", "r²SCAN relaxation, 128 runs (164 atoms): 101 to 997 s each on 16 vCPUs (AMD EPYC, Intel Xeon).", "HSE06 single point, 4 runs (164 atoms): 421 to 898 s each on 16 vCPUs (AMD EPYC, Intel Xeon)."]}